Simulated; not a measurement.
{"formula": "C6H6BrNO", "space_group": "P2_1/c", "property": "relaxed structure and formation energy", "method": {"name": "r²SCAN+rVV10", "program": "dft", "known_error": "On molecular and organic crystals with hydrogen in our tests, none with a Hubbard U, it put 14 formation energies 0.1 eV per atom below their measured enthalpies, and made volumes 5% too small, on average. Its competing phases and elements may have used any of our builds. Put on one zero, their energies agreed within 0.13 meV per atom in nine of ten, but about one magnetic run in fifty ended in another state."}, "notes": ["The hull is built from a list of measured and predicted phases of these elements, in the same method. Most of those were relaxed by a learned potential and then loosely by DFT, which in a few left the potential's cell as it was.", "The formation energy leaves out zero-point energy, which matters with so much hydrogen.", "The cohesive energy is relative to free atoms, and not to free molecules.", "An organic compound can lie far above the hull and still keep, since its bonds change only over high barriers.", "The groups are judged by their atoms' distances, and leave out bonds to metals.", "A label such as C1 counts that element's sites, in the structure's order.", "The formation energy is relative to graphite, H₂ molecules, O₂ molecules, N₂ molecules and solid Br₂.", "In a crystal of molecules, the gap in r²SCAN+rVV10 was typically 35 to 45% narrower than by G₀W₀ in our tests."], "structure": {"cell": {"a": 7.159, "b": 10.976, "c": 8.837, "beta": 117.7}, "sites": [["C", "4e", 0.041, 0.0439, 0.3099], ["C", "4e", 0.0553, 0.6999, 0.045], ["C", "4e", 0.0953, 0.1346, 0.4319], ["C", "4e", 0.1932, 0.5267, 0.7753], ["C", "4e", 0.2651, 0.6709, 0.1504], ["C", "4e", 0.3207, 0.5792, 0.27], ["H", "4e", 0.0099, 0.7279, 0.4511], ["H", "4e", 0.1709, 0.5087, 0.646], ["H", "4e", 0.1692, 0.6242, 0.7828], ["H", "4e", 0.2608, 0.1553, 0.5094], ["H", "4e", 0.3539, -0.0021, 0.3669], ["H", "4e", 0.4812, 0.5545, 0.3594], ["O", "4e", 0.2219, 0.0689, 0.9021], ["N", "4e", 0.1684, 0.5165, 0.2888], ["Br", "4e", 0.4826, 0.738, 0.6378]], "relaxed_in": "r²SCAN+rVV10", "before_relaxation": {"source": "a measured one from the Crystallography Open Database", "space_group": "P2_1/c", "cell": {"a": 7.306, "b": 11.351, "c": 9.002, "beta": 118.25}, "sites": [["C", "4e", 0.0412, 0.0465, 0.3071], ["C", "4e", 0.0637, 0.7011, 0.0576], ["C", "4e", 0.084, 0.1377, 0.4205], ["C", "4e", 0.1868, 0.5232, 0.7761], ["C", "4e", 0.2678, 0.6717, 0.1579], ["C", "4e", 0.3175, 0.5813, 0.2722], ["H", "4e", 0.0258, 0.7389, 0.4781], ["H", "4e", 0.1584, 0.5126, 0.6613], ["H", "4e", 0.1718, 0.605, 0.7957], ["H", "4e", 0.2227, 0.1582, 0.4873], ["H", "4e", 0.3261, 0.0019, 0.3507], ["H", "4e", 0.4563, 0.5619, 0.3405], ["O", "4e", 0.2227, 0.0662, 0.8994], ["N", "4e", 0.1671, 0.5196, 0.2872], ["Br", "4e", 0.4754, 0.7409, 0.6457]]}}, "values": {"formation_energy_eV_per_atom": -0.054, "energy_above_hull_meV_per_atom": 400, "cohesive_energy_eV_per_atom": 4.68, "band_gap_eV": 3.32, "gap_is_direct": false, "least_direct_gap_eV": 3.34, "density_g_per_cm3": 2.03, "volume_Å3_per_atom": 10.25, "magnetic_order": "none", "covalent_groups_of_non_metals_per_formula_unit": {"C6H6BrNO": 1}, "dimensions_of_bonding": 0, "is_polar": false, "nearest_neighbours_Å": {"C–H": 1.08, "O–N": 1.29, "C–N": 1.36, "C–C": 1.38, "C–Br": 1.9}, "neighbours": {"C1": "1 N at 1.37 Å and 2 C at 1.38 and 1.48 Å", "C2 and C3": "1 H at 1.08 Å and 2 C at 1.38 to 1.39 Å (C–C–C 117 to 122°)", "C4": "3 H (2 at 1.09 and 1 at 1.10 Å) and 1 C at 1.48 Å", "C5": "2 C at 1.38 and 1.39 Å (121° apart) and 1 Br at 1.90 Å", "C6": "1 H at 1.08 Å, 1 N at 1.36 Å and 1 C at 1.38 Å (N–C–C 120°)", "H1, H2, H3, H4, H5 and H6": "1 C at 1.08 to 1.10 Å", "O": "1 N at 1.29 Å", "N": "1 O at 1.29 Å and 2 C at 1.36 and 1.37 Å", "Br": "1 C at 1.90 Å"}, "lowest_mixture_of_other_formulas": [{"formula": "NH4Br", "space_group": "P-43m", "share_of_atoms": 0.4, "formation_energy_eV_per_atom": -0.6, "structure_is_from": "the Materials Project"}, {"formula": "C", "share_of_atoms": 0.4}, {"formula": "H2O", "space_group": "R-3", "share_of_atoms": 0.2, "formation_energy_eV_per_atom": -1.067, "structure_is_from": "the Materials Project"}], "energy_above_that_mixture_meV_per_atom": 400}, "measured": ["Measured at 294 K: a = 7.306 Å, b = 11.351 Å, c = 9.002 Å and β = 118.25° (Liu et al., Acta Crystallographica E, 2008; COD 2218434). The relaxed volume is 6.5% smaller. In the measured cell, the relaxed fractional coordinates put every atom but H within 0.12 Å of its measured place, and every H within 0.26 Å. A measured place of H is often rough, above all where it was found with X-rays, which hardly see H and put it too near the atom that it is bonded to.", "Measured: volume 10.96 Å³/atom (294 K, diffraction)."], "notes_on_the_results": {"notes": ["DFT reaches this structure both by itself and after a learned potential has taken the relaxation's first steps. No distortion of lower symmetry was looked for, except any that an order of spins or orbitals brings, so the crystal may be unstable against one.", "Its volume ends 7% smaller than in the measured structure from which it began. The calculation leaves out thermal and zero-point expansion.", "The strongest bonds, judged by their lengths, form separate C₆H₆ONBr groups, and the shortest contact between those is H–O at 2.20 Å. Between atoms other than H it is O–Br at 2.96 Å.", "Another structure of this formula, in space group Pbca, made of separate C₆H₆ONBr molecules whose atoms are bonded differently, lies 116 meV per atom below the crystal. That structure has a formation energy of −0.170 eV per atom and 10.7 Å³ per atom, and is listed with 120 atoms in its primitive cell. On its own mesh of k-points, that structure's gap is 3.2 eV in r²SCAN+rVV10.", "The relaxed crystal is itself among the listed phases, and the Materials Project or the COD lists a sample in its space group.", "No moments survive from a start with parallel spins.", "The band gap is indirect, from a point near k = (0.17, 0, −0.06) to a point near k = (0, 0.39, 0). At their nearest, the two edges' k-points lie 0.27 Å⁻¹ apart. The least direct gap lies at a point near k = (0.19, 0.04, −0.18). Here k is in the reciprocal axes of the conventional cell."]}, "run_times": {"relaxation_and_ground_state": ["The learned potential PET-MAD, first guess at the structure, which DFT may not use (60 atoms): 43 s on 4 vCPUs (AMD EPYC).", "r²SCAN+rVV10 single point, 2 runs (60 atoms, 20 k-points, spin-polarised): 15 to 17 s each on 16 vCPUs (Intel Xeon).", "r²SCAN+rVV10 relaxation, 3 runs (60 atoms): from 20 s (72 k-points, 2 steps) to 39 s (12 k-points, 11 steps) on 16 vCPUs (Intel Xeon), summing to 93 s.", "r²SCAN+rVV10 single point with band energies, 3 runs (60 atoms, 20 k-points): from 12 s (bands at 9 k-points) to 33 s (bands at 69 k-points) on 16 vCPUs, summing to 62 s.", "Together these used 53 vCPU-minutes."]}}